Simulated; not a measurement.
{"formula": "Y4Bi2AsS", "space_group": "P2/m", "property": "orbital make-up of the electronic states", "method": {"name": "r²SCAN+rVV10, with Löwdin's projections of the states", "program": "our DFT code", "known_error": "In our tests on 61 crystals, our DFT code and VASP agreed within 0.05 eV on a centre and 1 point on a share nine times in ten, but another choice of orbitals often changes a share by 10 to 60% of itself, and typically moves a centre by 0.1 eV, or by 0.3 for an early metal's d and 0.7 for a metal's p."}, "notes": ["Our DFT code projects the states on free atoms' orbitals, made orthogonal by Löwdin's method, and our own script averages over energy, so counts and shares are approximate.", "A shell's centre is the mean energy of the middle 80% of its filled states, over all its element's atoms, and its marks are the means around their 10% and 90% points. Its count includes its share of the bonds, so a formally empty shell has one too.", "Energies are from the Fermi level, and states are counted down to −17 eV. A shell may have gaps between its marks, so its centre is a mean and needn't be a level. Weight in a distant band can pull a mark far out, and the centre too.", "Densities of states are of both spins, and are converged to about 5%, except beside narrow peaks and in dips. Those at the Fermi level are averaged over about 0.1 eV, so beside a steep edge they take in its tail.", "The rest of the states lies in shells that aren't named, such as most elements' outer s, or in no orbital, as between the atoms. Most metals' empty p shells aren't projected on, so their neighbours' counts and shares take in part of that weight.", "The d shell of Y is wide enough to take in part of the neighbours' states, so its weight in the filled states and at the Fermi level can be too high.", "These states are calculated without spin–orbit coupling, which would split Bi 6p."], "values": {"filled_shells": {"Y 4d": {"electrons_per_atom": 2.0, "centre_eV": null, "lower_mark_eV": null, "upper_mark_eV": -0.8}, "Bi 6s": {"electrons_per_atom": 1.6, "centre_eV": -11.17, "lower_mark_eV": -11.6, "upper_mark_eV": -10.6}, "Bi 6p": {"electrons_per_atom": 3.8, "centre_eV": -2.59, "lower_mark_eV": -4.1, "upper_mark_eV": -1.3}, "As 4s": {"electrons_per_atom": 1.5, "centre_eV": -11.29, "lower_mark_eV": -11.7, "upper_mark_eV": -10.8}, "As 4p": {"electrons_per_atom": 4.0, "centre_eV": -3.28, "lower_mark_eV": -4.3, "upper_mark_eV": -2.0}, "S 3p": {"electrons_per_atom": 4.7, "centre_eV": -5.13, "lower_mark_eV": -5.6, "upper_mark_eV": -3.7}}, "states_at_the_fermi_level_per_eV_per_atom": 0.27, "mean_states_per_eV_per_atom_in_ranges_from_the_fermi_level": {"−1.5 to 0 eV": 0.23, "−0.3 to 0 eV": 0.23, "0 to 0.3 eV": 0.38, "0 to 1.5 eV": 0.46}, "shares_at_the_fermi_level_percent": {"Y 4d": 79, "Bi 6p": 10, "As 4p": 3, "S 3p": 2, "the rest": 6}, "states_at_the_fermi_level_per_eV_per_atom_of_its_element": {"Y 4d": 0.43, "Bi 6s": 0.002, "Bi 6p": 0.11, "As 4s": 0.004, "As 4p": 0.06, "S 3p": 0.043}}, "structure": {"cell": {"a": 7.288, "b": 4.214, "c": 7.376, "beta": 109.29}, "sites": [["Y", "2m", 0.242, 0, 0.7268], ["Y", "2n", 0.2566, 0.5, 0.2728], ["Bi", "1a", 0, 0, 0], ["Bi", "1e", 0.5, 0.5, 0], ["As", "1f", 0, 0.5, 0.5], ["S", "1g", 0.5, 0, 0.5]], "relaxed_in": "r²SCAN+rVV10", "starting_structure": "a calculated one from the Alexandria database"}, "ground_state": {"method": "r²SCAN+rVV10", "program": "our DFT code", "energy_above_hull_meV_per_atom": 62, "magnetic_order": "none"}, "notes_on_the_results": {"notes": ["Part of Y 4d lies far down, among the s bands, which pull its lower mark down to −9.1 eV, and can pull its centre too, which comes out at −3.23 eV, so neither is given as a value.", "Within 1.5 eV of the Fermi level the density of states, per eV and atom and averaged over about 0.1 eV, is highest (0.69) at the upper end of that range. Within 1.5 eV of the Fermi level it is lowest (0.12) at −0.65 eV."]}, "run_times": {"this_property": ["Our DFT code, r²SCAN+rVV10 single point with density of states (8 atoms, 225 k-points, 1,600-point k-mesh for the density of states): 56 s on 16 vCPUs (Intel Xeon)."]}}